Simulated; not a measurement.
{"material": "amorphous Ga₀.₅Si₀.₅O₁.₀₇N₀.₄₆ on monolayer MoS₂", "family": "amorphous insulators on monolayer channels", "design": {"channel": "MoS2", "host": "Si", "guest": "Ga", "share": 0.5, "nitrogen": 0.3}, "what": "one periodic stack of amorphous Ga₀.₅Si₀.₅O₁.₀₇N₀.₄₆ and monolayer MoS₂, with two interfaces", "formula": "Ga27Mo12H8N25O61S24Si27", "method": "A stack is periodic, with one perfect trigonal prismatic sheet of 12 formula units between the two faces of a film of the insulator. The film was melted and quenched alone by the learned potential PET-MAD, with every mass set to 25 u, and four hydrogens on each face, which extra anions balance (two H₂O in an oxide). Restraints kept it within 21 Å, the anions apart, and each hydrogen on an anion near its face. That potential, with D3's dispersion, laid the sheet on the film and set the stack's height. Then r²SCAN+rVV10 relaxed its atoms for up to about eight steps at Γ, and r²SCAN at one other k-point lined up the sheet and the film's middle by the potentials at their atoms. The insulator's edges are medians over 6 cells of the glass alone, which PET-MAD quenched and r²SCAN relaxed. They are from PBE0 with 1/ε∞ of exact exchange, in one snapshot of PET-MAD's zero-point and 300 K vibrations. The sheet is cut from the 2H crystal, as r²SCAN+rVV10 relaxes that. Its edges are the free sheet's in HSE06, each moved as spin–orbit coupling moves r²SCAN's. The code is our DFT code, but for the crystal, the spin–orbit shifts and the glass's ε∞, which are VASP's.", "check_against_measurements": {"summary": "This method failed its check, against 20 barriers for holes by photoemission on MoS₂ and WS₂ of one or more layers. A change of insulator was 1.31 eV off (root mean square), where 0.5 was allowed and predicting no change gives 1.28. The values were 1.0 eV off, and the worst, one each of TiO₂ and ZnO, 2.5 eV. Three changes of channel on silica were 0.95 eV off, against 0.57. Six conduction edges by internal photoemission were from 0.4 eV too low to 1.4 eV too high. These figures are from before hydrogen was tethered to the anions in the melt. The channel's gap, which the barrier for electrons subtracts, is unchecked, as are the density, the permittivity and the bonds.", "properties": {}}, "caveats": ["The barriers rest on the dipoles of the film's faces, which the potential and the assumed amount of hydrogen set, and the standard errors leave that out. The potential feels no long-range field, and nothing keeps a film unpolarised. So a stack's barriers are for the film's middle, between faces whose own can differ by 2 eV. An insulator that is grown on a sheet may meet it quite differently, and its screening of the sheet's gap isn't included.", "A stack has a gap if r²SCAN gives it over 0.3 eV at its one k-point. The others are averaged in, and the mean is unsound if they are the majority.", "By our own rule, a cell is partly crystallised if its cations' strongest Bragg peak is over half a perfect crystal's. Glassy ones have 0.15 to 0.4 of it, and some lie between.", "The hybrid's gaps of these glasses can miss those of real films by about 2 eV either way. Silica's is 9.9 eV against a measured 8.9 (Afanas'ev and Stesmans, 2000).", "The quick quench leaves defects in some films, such as molecules of water, or silicon with under four anions."], "against_photoemission": "This very pair wasn't compared. In the check's SiO₂ on monolayer MoS₂, the insulator's conduction edge over the channel's valence edge is 1.41 eV above one group's measured value. In the check's SiO₂ on multilayer MoS₂, the insulator's conduction edge over the channel's valence edge is 0.97 eV above one group's measured value. Nitrogen moves the valence edge, and this design may miss by another amount.", "this_stack": {"electron_barrier_ev": 1.431, "hole_barrier_ev": 1.776, "r2scan_gap_at_one_k_point_ev": 0.07}, "mean_of_all_stacks": {"electron_barrier_ev": 1.53, "hole_barrier_ev": 1.676, "percent_with_a_gap": 81.25}, "partly_crystallised": false, "strongest_bragg_peak_of_the_cations": 0.222, "closest_pair_across_without_hydrogen": {"atoms": "S–O", "angstrom": 3.05}, "hydrogens_on_no_anion": 0, "oxygens_with_two_or_more_hydrogens": 0, "silicons_with_under_four_anions": 1, "quench_ps": 14.4, "structure_from_learned_potential": {"lattice_angstrom": [[11.0, 0.0, 0.0], [-5.5, 9.526, 0.0], [0.0, 0.0, 27.115]], "sites_fractional": [["Mo", 0.1793, 0.676, 0.0636], ["S", 0.8458, 0.3417, 0.0066], ["S", 0.846, 0.3429, 0.1212], ["Mo", 0.3466, 0.0094, 0.0636], ["S", 0.0127, 0.6759, 0.0061], ["S", 0.0127, 0.6761, 0.1211], ["Mo", 0.1795, 0.1761, 0.064], ["S", 0.8456, 0.843, 0.0067], ["S", 0.8467, 0.8426, 0.1215], ["Mo", 0.3456, 0.5101, 0.0642], ["S", 0.0125, 0.1758, 0.0069], ["S", 0.013, 0.1775, 0.1214], ["Mo", 0.5127, 0.8438, 0.0646], ["S", 0.1794, 0.5092, 0.0063], ["S", 0.1783, 0.5096, 0.1213], ["Mo", 0.513, 0.342, 0.064], ["S", 0.1798, 0.0099, 0.0063], ["S", 0.1801, 0.009, 0.1205], ["Mo", 0.6793, 0.676, 0.0641], ["S", 0.3463, 0.3439, 0.0072], ["S", 0.3468, 0.3436, 0.1213], ["Mo", 0.8462, 0.0094, 0.0647], ["S", 0.5127, 0.6776, 0.0074], ["S", 0.5128, 0.6766, 0.1216], ["Mo", 0.6791, 0.1754, 0.064], ["S", 0.347, 0.8434, 0.0066], ["S", 0.3447, 0.843, 0.1212], ["Mo", 0.8462, 0.5089, 0.0638], ["S", 0.5131, 0.1758, 0.0064], ["S", 0.5122, 0.1755, 0.1212], ["Mo", 0.0129, 0.8425, 0.0637], ["S", 0.6789, 0.5087, 0.007], ["S", 0.6797, 0.5093, 0.1214], ["Mo", 0.0125, 0.3428, 0.0639], ["S", 0.6805, 0.0089, 0.0081], ["S", 0.6795, 0.0103, 0.1221], ["Ga", 0.7073, 0.0027, 0.3826], ["Si", 0.239, 0.0849, 0.8719], ["N", 0.7041, 0.9677, 0.8157], ["O", 0.9855, 0.954, 0.783], ["O", 0.1806, 0.9894, 0.6156], ["O", 0.3779, 0.7699, 0.4299], ["Ga", 0.3661, 0.3139, 0.5435], ["O", 0.447, 0.5911, 0.3976], ["O", 0.1966, 0.11, 0.4727], ["O", 0.656, 0.4037, 0.8378], ["Ga", 0.3316, 0.0095, 0.5791], ["O", 0.4222, 0.9492, 0.6274], ["O", 0.7059, 0.2344, 0.5765], ["O", 0.5914, 0.0057, 0.3352], ["Si", 0.2522, 0.3588, 0.7087], ["O", 0.9897, 0.2102, 0.8164], ["Si", 0.1352, 0.9408, 0.4861], ["Si", 0.7911, 0.1608, 0.5899], ["Ga", 0.6355, 0.6554, 0.7072], ["O", 0.5904, 0.62, 0.8207], ["N", 0.2503, 0.1983, 0.7174], ["Si", 0.6052, 0.1816, 0.4462], ["Ga", 0.66, 0.6833, 0.3945], ["Si", 0.852, 0.5335, 0.7327], ["Si", 0.6047, 0.6503, 0.88], ["O", 0.1563, 0.7845, 0.7898], ["O", 0.9539, 0.567, 0.6868], ["Si", 0.5492, 0.3372, 0.3631], ["N", 0.9808, 0.8335, 0.3265], ["Ga", 0.6079, 0.3147, 0.5975], ["O", 0.1161, 0.6905, 0.3052], ["O", 0.1772, 0.5657, 0.3752], ["N", 0.6767, 0.073, 0.4468], ["O", 0.6222, 0.4938, 0.3941], ["O", 0.1751, 0.7334, 0.6177], ["O", 0.8962, 0.1401, 0.7276], ["Ga", 0.1402, 0.0512, 0.675], ["O", 0.3238, 0.9224, 0.3543], ["O", 0.7494, 0.6608, 0.459], ["Ga", 0.4288, 0.5442, 0.6312], ["O", 0.8799, 0.6732, 0.7634], ["N", 0.4137, 0.8779, 0.8004], ["O", 0.0742, 0.408, 0.2958], ["Si", 0.0853, 0.2349, 0.6089], ["Ga", 0.1197, 0.8183, 0.3584], ["Si", 0.3471, 0.6632, 0.3844], ["N", 0.1701, 0.2322, 0.557], ["O", 0.6532, 0.8093, 0.8977], ["N", 0.4098, 0.9276, 0.2588], ["N", 0.5522, 0.2525, 0.6631], ["Si", 0.5812, 0.9963, 0.7879], ["N", 0.7611, 0.8643, 0.3699], ["N", 0.776, 0.2683, 0.2807], ["O", 0.9362, 0.136, 0.469], ["Si", 0.7368, 0.6458, 0.5977], ["Ga", 0.6382, 0.461, 0.4641], ["N", 0.9356, 0.0491, 0.2876], ["O", 0.2361, 0.6916, 0.8945], ["Ga", 0.0325, 0.7267, 0.6522], ["N", 0.594, 0.0117, 0.9063], ["Si", 0.9256, 0.9496, 0.3401], ["O", 0.7218, 0.6185, 0.9037], ["O", 0.7214, 0.0678, 0.641], ["N", 0.9933, 0.0612, 0.6347], ["O", 0.2856, 0.1211, 0.8143], ["Si", 0.2953, 0.8557, 0.7561], ["N", 0.7828, 0.8367, 0.7169], ["Si", 0.8022, 0.7893, 0.4997], ["O", 0.4396, 0.081, 0.4576], ["Ga", 0.2651, 0.8226, 0.8492], ["Si", 0.709, 0.9709, 0.8788], ["Si", 0.6665, 0.3092, 0.7947], ["Si", 0.0281, 0.1788, 0.8714], ["Si", 0.0674, 0.5291, 0.3277], ["O", 0.2945, 0.7779, 0.7049], ["O", 0.3894, 0.6843, 0.6329], ["Ga", 0.5653, 0.0872, 0.6729], ["Ga", 0.9766, 0.7311, 0.2691], ["O", 0.6213, 0.3878, 0.3081], ["Si", 0.5378, 0.3657, 0.7016], ["Si", 0.7726, 0.039, 0.4862], ["Ga", 0.9818, 0.3275, 0.7564], ["O", 0.9592, 0.2684, 0.5984], ["O", 0.4529, 0.4024, 0.4815], ["O", 0.2351, 0.9159, 0.5236], ["Ga", 0.9276, 0.2195, 0.294], ["N", 0.8259, 0.3853, 0.7626], ["O", 0.4645, 0.4622, 0.582], ["N", 0.5099, 0.2971, 0.7606], ["O", 0.3387, 0.2335, 0.9027], ["Ga", 0.0445, 0.0219, 0.2418], ["O", 0.4385, 0.1989, 0.5629], ["Si", 0.3363, 0.3743, 0.8817], ["Ga", 0.8265, 0.005, 0.6786], ["N", 0.6186, 0.2452, 0.388], ["N", 0.1685, 0.4196, 0.7408], ["Ga", 0.3583, 0.3987, 0.4208], ["Ga", 0.4989, 0.4229, 0.8169], ["O", 0.677, 0.3252, 0.4808], ["Ga", 0.8741, 0.0339, 0.7841], ["O", 0.7284, 0.4997, 0.5878], ["Si", 0.4344, 0.899, 0.3183], ["O", 0.6961, 0.5107, 0.7084], ["O", 0.1677, 0.3305, 0.8883], ["N", 0.9762, 0.8843, 0.5151], ["N", 0.8749, 0.1825, 0.3649], ["O", 0.6375, 0.6649, 0.6379], ["O", 0.4076, 0.7419, 0.332], ["Ga", 0.0249, 0.2221, 0.4038], ["O", 0.5955, 0.0105, 0.7274], ["Ga", 0.344, 0.9124, 0.4283], ["O", 0.256, 0.9562, 0.8885], ["O", 0.1777, 0.1853, 0.2169], ["Si", 0.337, 0.1496, 0.7586], ["O", 0.6169, 0.1516, 0.8099], ["O", 0.0826, 0.0661, 0.8762], ["N", 0.1603, 0.8964, 0.4256], ["Si", 0.9243, 0.8292, 0.744], ["Ga", 0.2307, 0.1014, 0.4033], ["Ga", 0.117, 0.2271, 0.4934], ["O", 0.3325, 0.0138, 0.7332], ["O", 0.734, 0.8773, 0.4768], ["O", 0.871, 0.0903, 0.8976], ["O", 0.2063, 0.3447, 0.6474], ["Ga", 0.7887, 0.2893, 0.3612], ["O", 0.8428, 0.5554, 0.2509], ["O", 0.0434, 0.8652, 0.222], ["Si", 0.785, 0.4311, 0.2909], ["N", 0.4471, 0.4689, 0.698], ["O", 0.05, 0.0678, 0.3803], ["O", 0.0468, 0.8657, 0.7002], ["O", 0.9048, 0.7549, 0.6138], ["N", 0.1783, 0.3482, 0.4395], ["Si", 0.3199, 0.7768, 0.6463], ["N", 0.8966, 0.4798, 0.3428], ["O", 0.7718, 0.0526, 0.5457], ["N", 0.3756, 0.27, 0.3776], ["Ga", 0.0075, 0.9386, 0.5836], ["O", 0.4453, 0.5311, 0.905], ["O", 0.7175, 0.7205, 0.5496], ["H", 0.3118, 0.8809, 0.2447], ["H", 0.2438, 0.1735, 0.1973], ["H", 0.6825, 0.1877, 0.2691], ["H", 0.4781, 0.9328, 0.2329], ["H", 0.4985, 0.9316, 0.9158], ["H", 0.7278, 0.5447, 0.8859], ["H", 0.5872, 0.095, 0.8945], ["H", 0.239, 0.6126, 0.8807]]}, "structure_after_r2scan": {"lattice_angstrom": [[11.0, 0.0, 0.0], [-5.5, 9.526, 0.0], [0.0, 0.0, 27.115]], "sites_fractional": [["Mo", 0.2135, 0.6796, 0.0667], ["S", 0.8808, 0.3468, 0.0092], ["S", 0.8807, 0.3462, 0.1243], ["Mo", 0.3808, 0.0134, 0.0664], ["S", 0.0473, 0.6799, 0.0092], ["S", 0.0476, 0.6806, 0.1244], ["Mo", 0.2143, 0.1799, 0.067], ["S", 0.8804, 0.8461, 0.009], ["S", 0.881, 0.8464, 0.1241], ["Mo", 0.3808, 0.5137, 0.0672], ["S", 0.0479, 0.1799, 0.0093], ["S", 0.0471, 0.1798, 0.1241], ["Mo", 0.5475, 0.8467, 0.0668], ["S", 0.2145, 0.5135, 0.0092], ["S", 0.2133, 0.5132, 0.1244], ["Mo", 0.5478, 0.3468, 0.067], ["S", 0.214, 0.0139, 0.0091], ["S", 0.2145, 0.013, 0.124], ["Mo", 0.7141, 0.6795, 0.0668], ["S", 0.381, 0.3475, 0.0101], ["S", 0.381, 0.3467, 0.1246], ["Mo", 0.8809, 0.013, 0.0667], ["S", 0.5471, 0.6792, 0.0098], ["S", 0.5479, 0.6804, 0.1245], ["Mo", 0.714, 0.1794, 0.0667], ["S", 0.3804, 0.8461, 0.0093], ["S", 0.3804, 0.8467, 0.1241], ["Mo", 0.8812, 0.5135, 0.0671], ["S", 0.5477, 0.1803, 0.0092], ["S", 0.5473, 0.1794, 0.1243], ["Mo", 0.0474, 0.8468, 0.0667], ["S", 0.7145, 0.5127, 0.0098], ["S", 0.7144, 0.5134, 0.1246], ["Mo", 0.0474, 0.3467, 0.0667], ["S", 0.7143, 0.0127, 0.0098], ["S", 0.7142, 0.0132, 0.1245], ["Ga", 0.6994, 0.0025, 0.3816], ["Si", 0.2271, 0.087, 0.87], ["N", 0.6937, 0.9675, 0.8157], ["O", 0.9777, 0.9538, 0.7822], ["O", 0.1725, 0.9868, 0.6145], ["O", 0.3699, 0.7704, 0.4271], ["Ga", 0.3555, 0.3083, 0.5411], ["O", 0.4389, 0.5911, 0.3953], ["O", 0.188, 0.1081, 0.4722], ["O", 0.6467, 0.4028, 0.8372], ["Ga", 0.3229, 0.0052, 0.5777], ["O", 0.4141, 0.9466, 0.6267], ["O", 0.6902, 0.228, 0.577], ["O", 0.5836, 0.0052, 0.3343], ["Si", 0.2465, 0.3564, 0.707], ["O", 0.9769, 0.2094, 0.8152], ["Si", 0.1255, 0.938, 0.4848], ["Si", 0.7806, 0.1593, 0.5892], ["Ga", 0.629, 0.654, 0.7054], ["O", 0.5753, 0.616, 0.8207], ["N", 0.2396, 0.1958, 0.7161], ["Si", 0.5958, 0.1809, 0.4452], ["Ga", 0.6508, 0.6827, 0.3929], ["Si", 0.8451, 0.5329, 0.7322], ["Si", 0.5899, 0.648, 0.8799], ["O", 0.1466, 0.7819, 0.7893], ["O", 0.9489, 0.5678, 0.6869], ["Si", 0.5386, 0.3354, 0.3614], ["N", 0.9729, 0.8332, 0.3246], ["Ga", 0.5936, 0.3134, 0.5961], ["O", 0.1078, 0.6897, 0.304], ["O", 0.1697, 0.5636, 0.3731], ["N", 0.668, 0.0729, 0.4459], ["O", 0.6129, 0.4927, 0.3921], ["O", 0.1681, 0.7304, 0.6175], ["O", 0.8878, 0.1381, 0.7267], ["Ga", 0.1308, 0.0483, 0.6733], ["O", 0.3155, 0.9231, 0.3527], ["O", 0.74, 0.6605, 0.4567], ["Ga", 0.4259, 0.5439, 0.6291], ["O", 0.8704, 0.6718, 0.763], ["N", 0.4048, 0.8797, 0.8003], ["O", 0.0651, 0.4072, 0.2936], ["Si", 0.0747, 0.234, 0.608], ["Ga", 0.1112, 0.8173, 0.3571], ["Si", 0.3393, 0.6633, 0.3819], ["N", 0.1604, 0.2325, 0.5564], ["O", 0.6422, 0.8076, 0.8969], ["N", 0.4041, 0.9345, 0.2576], ["N", 0.541, 0.2498, 0.6622], ["Si", 0.5716, 0.9978, 0.7876], ["N", 0.7525, 0.8638, 0.3686], ["N", 0.7673, 0.2672, 0.2792], ["O", 0.9262, 0.1316, 0.4676], ["Si", 0.733, 0.6435, 0.5964], ["Ga", 0.6282, 0.4601, 0.462], ["N", 0.931, 0.0493, 0.2858], ["O", 0.2371, 0.7022, 0.8965], ["Ga", 0.0251, 0.7259, 0.651], ["N", 0.5833, 0.0083, 0.9076], ["Si", 0.9162, 0.9481, 0.3385], ["O", 0.6995, 0.6092, 0.9056], ["O", 0.7124, 0.0647, 0.6403], ["N", 0.9857, 0.0607, 0.6336], ["O", 0.2755, 0.1282, 0.813], ["Si", 0.2861, 0.8541, 0.7557], ["N", 0.7741, 0.8367, 0.717], ["Si", 0.7915, 0.7866, 0.4983], ["O", 0.4303, 0.0799, 0.4568], ["Ga", 0.2561, 0.824, 0.8488], ["Si", 0.6977, 0.9696, 0.8789], ["Si", 0.6596, 0.3085, 0.7943], ["Si", 0.0134, 0.1781, 0.8705], ["Si", 0.0595, 0.5282, 0.3259], ["O", 0.2897, 0.7771, 0.7048], ["O", 0.3839, 0.6822, 0.6328], ["Ga", 0.5583, 0.087, 0.6713], ["Ga", 0.9708, 0.7295, 0.2676], ["O", 0.6131, 0.3862, 0.3067], ["Si", 0.5303, 0.3646, 0.7004], ["Si", 0.7628, 0.0372, 0.4854], ["Ga", 0.9707, 0.3208, 0.7568], ["O", 0.9482, 0.2677, 0.5986], ["O", 0.4438, 0.4043, 0.4804], ["O", 0.2234, 0.9111, 0.5228], ["Ga", 0.9192, 0.2177, 0.293], ["N", 0.8181, 0.3841, 0.7624], ["O", 0.4565, 0.4445, 0.5849], ["N", 0.5004, 0.2964, 0.7601], ["O", 0.3269, 0.238, 0.9006], ["Ga", 0.0527, 0.0255, 0.2448], ["O", 0.4277, 0.193, 0.5605], ["Si", 0.3174, 0.3757, 0.8823], ["Ga", 0.8198, 0.0039, 0.6769], ["N", 0.6086, 0.2439, 0.3868], ["N", 0.1628, 0.4155, 0.7427], ["Ga", 0.3484, 0.3989, 0.4192], ["Ga", 0.4931, 0.4213, 0.8154], ["O", 0.6656, 0.3246, 0.4799], ["Ga", 0.8602, 0.0268, 0.7825], ["O", 0.7253, 0.497, 0.5891], ["Si", 0.4267, 0.9006, 0.3169], ["O", 0.6889, 0.5095, 0.7076], ["O", 0.1507, 0.3312, 0.8882], ["N", 0.9657, 0.8826, 0.5136], ["N", 0.8657, 0.182, 0.3633], ["O", 0.6324, 0.6629, 0.6363], ["O", 0.3986, 0.7423, 0.3294], ["Ga", 0.0142, 0.2196, 0.4026], ["O", 0.5885, 0.0161, 0.7275], ["Ga", 0.336, 0.9131, 0.4265], ["O", 0.246, 0.9601, 0.8865], ["O", 0.2013, 0.1856, 0.2242], ["Si", 0.327, 0.1488, 0.7573], ["O", 0.6079, 0.152, 0.8109], ["O", 0.071, 0.0682, 0.8747], ["N", 0.151, 0.8948, 0.4241], ["Si", 0.9165, 0.8281, 0.7433], ["Ga", 0.2203, 0.1006, 0.402], ["Ga", 0.1064, 0.2241, 0.4923], ["O", 0.3209, 0.0115, 0.7332], ["O", 0.7206, 0.8738, 0.4771], ["O", 0.859, 0.0911, 0.8973], ["O", 0.1927, 0.3455, 0.6477], ["Ga", 0.7777, 0.2872, 0.3596], ["O", 0.8348, 0.5548, 0.2491], ["O", 0.0469, 0.8683, 0.2222], ["Si", 0.7763, 0.4305, 0.2892], ["N", 0.4391, 0.4668, 0.6967], ["O", 0.0403, 0.0656, 0.3789], ["O", 0.0377, 0.8638, 0.6993], ["O", 0.8993, 0.7552, 0.6122], ["N", 0.1681, 0.3448, 0.4382], ["Si", 0.3135, 0.7752, 0.6458], ["N", 0.8883, 0.4785, 0.3408], ["O", 0.7655, 0.0532, 0.545], ["N", 0.3654, 0.2689, 0.3763], ["Ga", 0.001, 0.94, 0.5817], ["O", 0.4265, 0.5324, 0.903], ["O", 0.7069, 0.7105, 0.5477], ["H", 0.3059, 0.8959, 0.2439], ["H", 0.2751, 0.1705, 0.2122], ["H", 0.6733, 0.1867, 0.2676], ["H", 0.4671, 0.93, 0.2315], ["H", 0.4857, 0.9284, 0.9153], ["H", 0.711, 0.5396, 0.8872], ["H", 0.5822, 0.0978, 0.9005], ["H", 0.2539, 0.6291, 0.8849]]}, "definitions": "The barrier for holes is the channel's valence edge less the insulator's, and that for electrons is the insulator's conduction edge less the channel's. By our own rule, the glass's valence edge passes over one filled level for every 20 anions, which in oxides usually puts it 0.2 to 0.7 eV under the highest, and with nitrogen can put it further. Its conduction edge passes over up to as many empty levels that are spread over fewer than ten atoms.", "run_times": ["r²SCAN and HSE06 on the channel in our DFT code, 2 runs (3 to 12 atoms): 8 to 30 s each on 16 vCPUs (AMD EPYC, Intel Xeon).", "melt, quench and vibrations of the glass with PET-MAD, 6 runs (126 atoms): 2,041 to 3,072 s each on 4 vCPUs (AMD EPYC).", "r²SCAN relaxation of the glass in our DFT code, 6 runs (126 atoms): 145 to 223 s each on 16 vCPUs (AMD EPYC).", "levels of the glass in our DFT code, once with HSE06 and twice with dielectric-dependent PBE0, 6 runs (126 atoms): 369 to 1,123 s each on 16 vCPUs (AMD EPYC, Intel Xeon).", "melt and quench of the film with PET-MAD, 16 runs (148 atoms): 1,185 to 3,159 s each on 4 vCPUs (AMD EPYC, Intel Xeon).", "relaxation of the sheet on the film with PET-MAD and D3, 16 runs (184 atoms): 229 to 668 s each on 4 vCPUs (AMD EPYC, Intel Xeon).", "r²SCAN+rVV10 relaxation of the stack in our DFT code, 16 runs (184 atoms): 61 to 153 s each on 16 vCPUs (AMD EPYC)."]}